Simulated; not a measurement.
{"formula": "Ti3RuO8", "space_group": "Immm", "property": "relaxed structure and formation energy", "method": {"name": "r²SCAN", "program": "dft", "known_error": "On oxides and halides in our tests, it missed measured formation enthalpies by 0.07 eV per atom and volumes by 1% on average. Its competing phases and elements may have used one too. Put on one zero, their energies agreed within 0.13 meV per atom in nine of ten, but about one magnetic run in fifty ended in another state."}, "notes": ["The hull is built from a list of measured and predicted phases of these elements, in the same method. Most of those were relaxed by a learned potential and then loosely by DFT, which in a few left the potential's cell as it was.", "In our tests the cohesive energies of 22 transition metals missed by 0.4 eV per atom on average, and a compound carries its elements' errors in proportion.", "A label such as Ti1 counts that element's sites, in the structure's order.", "The formation energy is relative to ω-Ti (lower in r²SCAN than its usual form), hcp Ru and O₂ molecules.", "Our list of phases has no other structure of this formula, so none was compared.", "Without a U, r²SCAN can turn an insulating oxide or halide with moments into a metal.", "The calculation leaves out spin–orbit coupling, which is strong on Ru, and can change or remove the moments, and with them the order and any gap.", "r²SCAN can give a metal moments that are too large, or that the real one lacks, and can choose the wrong order."], "caution": "Some of these results are doubtful; see the notes after them.", "structure": {"cell": {"a": 5.95, "b": 6.478, "c": 6.536}, "sites": [["Ti", "2a", 0, 0, 0], ["Ti", "4f", 0.2461, 0.5, 0], ["Ru", "2b", 0, 0.5, 0.5], ["O", "4g", 0, 0.3064, 0], ["O", "4h", 0, 0.1983, 0.5], ["O", "8m", 0.2426, 0, 0.1994]], "relaxed_in": "r²SCAN", "before_relaxation": {"source": "an ordered model of a disordered alloy, made by putting other elements into a structure from the Materials Project or the Crystallography Open Database and relaxing it with the learned potential PET-OMat", "space_group": "Immm", "cell": {"a": 5.957, "b": 6.558, "c": 6.617}, "sites": [["Ti", "2a", 0, 0, 0], ["Ti", "4f", 0.2463, 0.5, 0], ["Ru", "2b", 0, 0.5, 0.5], ["O", "4g", 0, 0.3056, 0], ["O", "4h", 0, 0.1988, 0.5], ["O", "8m", 0.2458, 0, 0.1986]]}}, "values": {"formation_energy_eV_per_atom": -2.747, "energy_above_hull_meV_per_atom": 46, "cohesive_energy_eV_per_atom": 6.34, "band_gap_eV": 0.0, "states_at_fermi_level_per_eV_per_atom": 0.05, "unenhanced_sommerfeld_coefficient_mJ_per_K2_per_mol_of_atoms": 0.11, "density_g_per_cm3": 4.91, "volume_Å3_per_atom": 10.5, "magnetic_order": "antiferromagnetic", "kind_of_order_is_decided_in_this_method": true, "net_moment_μB_per_formula_unit": 0.0, "dimensions_of_bonding": 3, "is_polar": false, "nearest_neighbours_Å": {"Ti–O": 1.93, "Ru–O": 1.95}, "neighbours": {"Ti1": "6 O (4 at 1.94 and 2 at 1.98 Å) [TiO₆ octahedron, angles 84 to 96°]", "Ti2": "6 O (2 at 1.93, 2 at 1.97 and 2 at 1.98 Å) [TiO₆ octahedron, angles 81 to 99°]", "Ru": "6 O (2 at 1.95 and 4 at 2.01 Å) [RuO₆ octahedron, angles 81 to 99°]", "O1": "3 Ti (2 at 1.93 and 1 at 1.98 Å)", "O2": "1 Ru at 1.95 Å and 2 Ti at 1.98 Å", "O3": "2 Ti at 1.94 and 1.97 Å and 1 Ru at 2.01 Å"}, "shortest_distances_of_other_pairs_Å": {"Ti–Ti": 2.93, "Ti–Ru": 2.97}, "lowest_mixture_of_other_formulas": [{"formula": "TiO2", "space_group": "I4_1/amd", "share_of_atoms": 0.75, "formation_energy_eV_per_atom": -3.326, "structure_is_from": "the Materials Project"}, {"formula": "RuO2", "space_group": "P4_2/mnm", "share_of_atoms": 0.25, "formation_energy_eV_per_atom": -1.193, "structure_is_from": "the Materials Project"}], "energy_above_that_mixture_meV_per_atom": 46}, "notes_on_the_results": {"notes": ["A learned potential took the relaxation's first steps, and DFT finished it. Its relaxation looked for no distortion of lower symmetry, except any that an order of spins or orbitals brings. A separate calculation of its harmonic phonons, in the same method, gave an imaginary mode. That may mean that the crystal would distort at 0 K, but in a metal or a magnet it can also be only an error of that calculation. These values are for the structure as given.", "The states at the Fermi level are averaged over about 0.1 eV. Its bands overlap so little that this average may be what gives it most of them, so they and the Sommerfeld coefficient are only rough.", "The TiO₂ in the mixture lies 14 meV per atom below its usual form, which is in space group P4_2/mnm (COD 9001681).", "Any gap is under 0.05 eV, as the valence and conduction bands touch or nearly do. They are at most 0.03 eV apart."]}, "run_times": {"relaxation_and_ground_state": ["The learned potential PET-MAD, first guess at the structure, which DFT may not use (12 atoms): 12 s on 4 vCPUs (Intel Xeon).", "r²SCAN single point, 4 runs (12 atoms): from 7 s (6×6×6 k-mesh, light settings) to 13 s (256 k-points, spin-polarised, light settings) on 4 vCPUs (AMD EPYC), summing to 40 s.", "r²SCAN single point, 7 runs (spin-polarised): from 8 s (24 atoms, 108 k-points, light settings) to 22 s (48 atoms, 4×4×4 k-mesh, light settings) on 16 vCPUs (AMD EPYC), summing to 88 s.", "r²SCAN relaxation (12 atoms, 288 k-points, spin-polarised, 6 steps): 13 s on 16 vCPUs (AMD EPYC).", "r²SCAN single point with band energies, 3 runs (24 atoms, 360 k-points, spin-polarised): from 15 s (bands at 7 k-points) to 26 s (bands at 176 k-points) on 16 vCPUs (AMD EPYC), summing to 57 s.", "Together these used 46 vCPU-minutes."]}}